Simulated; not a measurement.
{"formula": "K3MnCrO8", "space_group": "R3m", "property": "point defect", "of": {"defect": "interstitial H"}, "method": {"name": "HSE06 supercell at one k-point, with the atoms held where r²SCAN left them after a search in PBEsol, and corrected for its size", "program": "VASP 6.6.1, with our DFT code for the band gap and the permittivities, and pydefect 0.10.1 for the correction"}, "notes": ["Charges from +1 to −1 were calculated, in a supercell of 52 atoms whose images lie 9.7 Å apart. There, at one mean-value k-point, away from Γ, VASP relaxed twelve defect structures with PBEsol, and then, with r²SCAN, the best at each charge that the defect held. A relaxation stops, often at its first step in the second functional, once it is predicted to gain under 4 meV more in the first or 8 meV in the second, and that gain is counted. One that runs out of steps may have up to 50 meV left. The size correction (after Kumagai and Oba) uses a static permittivity of 5.7 to 8.5 by axis.", "Only its likeliest places were calculated, so a lower one may have been missed."], "caution": "Some of these results are doubtful; see the notes after them.", "structure": {"cell": {"a": 5.755, "c": 21.16}, "sites": [["K", "3a", 0, 0, 0], ["K", "3a", 0, 0, 0.1935], ["K", "3a", 0, 0, 0.4054], ["Mn", "3a", 0, 0, 0.6066], ["Cr", "3a", 0, 0, 0.7921], ["O", "3a", 0, 0, 0.5316], ["O", "3a", 0, 0, 0.8696], ["O", "9b", 0.1547, 0.8453, 0.7653], ["O", "9b", 0.1821, 0.8179, 0.2984]], "relaxed_in": "r²SCAN", "starting_structure": "a calculated one from the Materials Project"}, "values": {"stable_charges": null, "transition_levels": null}, "ground_state": {"method": "r²SCAN", "program": "our DFT code", "energy_above_hull_meV_per_atom": 8, "magnetic_order": "none"}, "notes_on_the_results": {"notes": ["VASP then ran HSE06 on two of the defect's structures and on the perfect cell, with the atoms held. Those are the states that were stable in r²SCAN or might become so, and the hybrid hasn't tested any other charge. The valence-band top is the perfect cell's highest level, moved by r²SCAN's step from its k-point to the true top, and the gap of 2.1 eV is HSE06's by our DFT code.", "Its levels in HSE06 aren't settled, since not every run finished soundly.", "Counting from the valence-band top, the study from r²SCAN's energies, in the same gap, has (+1/0) at 0.78 eV. That study's energy at a charge of 0 isn't plain r²SCAN's, whose self-interaction tends to spread a carrier. The trapped electron's energy is taken from its orbital, as calculated in the same structure without that carrier.", "These further numbers aren't settled. HSE06 has only a state at a charge of +1, and so no level.", "The remaining notes are on the crystal's structure and ground state.", "At its size, the gap in r²SCAN is typically 20 to 40% too narrow, by our tests, and can be under half the real one."], "on_the_method": {"known_error": "This sort of defect wasn't checked systematically, but donors' levels deeper than 0.1 eV were 0.3 eV from measured ones on average, and anion vacancies' 0.5 eV."}}, "run_times": {"this_property": ["Our DFT code, r²SCAN single point (13 atoms, 4×4×4 k-mesh): 12 s on 4 vCPUs (Intel Xeon).", "Our DFT code, HSE06 single point with band energies (13 atoms, 108 k-points, bands at 2 k-points): 93 s on 16 vCPUs (Intel Xeon).", "Our DFT code, r²SCAN single point with band energies (13 atoms, 108 k-points, bands at 4 k-points): 18 s on 4 vCPUs (Intel Xeon).", "Our DFT code, r²SCAN DFPT Γ-point phonons, permittivity and Born charges with their ground state (13 atoms, 128 k-points, further k-points of its own for the field's response): 52 s on 16 vCPUs (AMD EPYC).", "pydefect, finite-size charge corrections, 21 runs: 1 to 3 s each on 4 vCPUs, summing to 42 s.", "Its runs, timed or not, include those on the perfect crystal, and the semilocal search for the defect's structures."]}}